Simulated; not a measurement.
{"molecule": "ZnMe(CH2tBu)", "what": "The cross section and rate for the ionisation of methyl(neopentyl)zinc by electrons, with its polarisability, in the gas", "formula": "C6H14Zn", "ligands": {"Me": "methyl", "CH2tBu": "neopentyl"}, "about": "Each species is calculated as one molecule in vacuum, in its lowest form found. Molecules are chosen to fill series, and some have never been made.", "series": ["The ions of ZnMeX, in the gas"], "method": {"structure": "The lowest form found of the neutral, a singlet, from starts that the learned potential OrbMol-v2 proposed. It was relaxed in ωB97X-D3(BJ), in PySCF.", "cross_section": "The binary-encounter-Bethe (BEB) model of Kim and Rudd (Phys. Rev. A 50, 3954), a formula with no fitted constant, on the binding and kinetic energies of Hartree–Fock orbitals from PySCF 2.15.1. Those are in def2-TZVP. The level with the largest share (99%) of the orbital that ωB97X-D3(BJ)'s ion lacks is moved to ωB97M-V's vertical ionisation energy, as is any that lies above that, and the others keep Hartree–Fock's energies, which are often too deep. The rates depend strongly on those levels, so they're rougher than the peak. It's the total over all the ions that a collision gives, but leaves out excitation followed by autoionisation. Orbitals of like energies are listed together. Atoms beyond Ne have that basis uncontracted, and SBKJC core potentials, after Huo and Kim (Chem. Phys. Lett. 319, 576). Ionisation from those cores is left out.", "on_G₀W₀'s_levels": "The same sum, on ωB97X-D3(BJ)'s orbitals in that basis, with their binding energies from PySCF's G₀W₀ (density-fitted, by analytic continuation), and with no level moved. Each estimates a band of the photoelectron spectrum, without spin–orbit coupling, though beyond about 20 eV a real band often breaks up into satellites. Levels that DFT puts deeper than 40 eV only keep DFT's energies, and are marked so. A level's make-up is Löwdin's, in the free atoms' orbitals.", "dipole_and_polarisability": "ωB97M-V without its VV10 term, in PySCF, with all electrons in x2c-TZVPPall and diffuse functions. The polarisability is the electronic part alone, from the dipole in small static fields."}, "checks_against_measurements": ["On 13 measured peak cross sections of main-group molecules (etchants, CO2 and halides of Si, Ga, Ge and Sn), BEB on Hartree–Fock's levels is off by a mean of 1.54 Å² (20.6%), and it misses the limits that were set beforehand (20% in values, 50% in their differences, and 85% of those with the right sign). Its mean signed error is -9.8%, and its largest is 3.71 Å². Its differences between related molecules are 38% off, and 10 of the 11 that are clearly not zero have the right sign. On those 13, BEB on G₀W₀'s levels is off by 22.7%, and misses the limits too. On 7 more (alcohols, oxides of nitrogen and C2H2), which are too few to judge, the two are off by 12.5% and 20.6%, or 16.1% and 19.5% with a rough value for SiMe4.", "The rates, and the cross sections away from the peak, aren't checked.", "On 240 measured photoelectron bands up to 20 eV, of 50 small closed-shell molecules with no metal (matched in order), G₀W₀ is off by a mean of 0.24 eV (1.6%) and at most 1.0 eV, which passes the limit of 3% that was set beforehand. On 58 measured first bands of closed shells, many with heavy atoms, G₀W₀ is off by a mean of 0.15 eV (1.3%) and at most 0.5 eV, which passes the limit of 3% that was set beforehand. Radicals' aren't checked.", "On 16 measured polarisabilities (of hydrides, halides, three metallocenes and OsO4), ωB97M-V is off by a mean of 0.31 Å³ (3.6%), which passes the limit of 6% that was set beforehand, as do its trends. It had no case like this one, so this counts as unchecked."], "vertical_ionisation_energy_eV": {"ωB97M-V": 8.88, "PBE0-D3(BJ)": 8.6, "r²SCAN-D4": 8.5, "B2GP-PLYP-D3(BJ)": 8.77}, "Hartree–Fock_orbitals_[binding_eV,kinetic_eV,electrons]": [[9.4, 33.0, 2, "moved to the ionisation energy"], [11.4, 33.3, 2], [12.1, 34.9, 4], [12.7, 33.9, 2], [13.5, 29.8, 2], [13.9, 28.4, 4], [14.1, 28.2, 2], [14.5, 27.1, 2], [14.9, 26.2, 2], [16.3, 26.5, 4], [16.5, 26.7, 2], [19.5, 53.5, 2], [20.6, 251.7, 2], [21.1, 297.7, 8], [24.2, 33.9, 2], [24.6, 49.5, 2], [25.1, 34.6, 4], [29.8, 34.5, 2], [105.6, 151.2, 6], [157.9, 79.2, 2], [304.9, 435.9, 12]], "BEB_cross_section_Å²": {"10 eV": 0.194, "12 eV": 0.603, "15 eV": 2.27, "20 eV": 6.48, "30 eV": 12.7, "50 eV": 18.0, "70 eV": 19.1, "100 eV": 18.7, "200 eV": 15.1, "500 eV": 9.13, "1000 eV": 5.64}, "its_peak": {"eV": 76, "Å²": 19.2}, "BEB_rate_coefficient_for_Maxwellian_electrons_m³_per_s": {"kT = 2 eV": {"value": 4.2e-16, "with_the_methods'_highest_and_lowest_ionisation_energies": [4.2e-16, 4.9e-16]}, "kT = 3 eV": {"value": 3.4e-15, "with_the_methods'_highest_and_lowest_ionisation_energies": [3.4e-15, 3.7e-15]}, "kT = 5 eV": {"value": 2.3e-14, "with_the_methods'_highest_and_lowest_ionisation_energies": [2.3e-14, 2.4e-14]}, "kT = 10 eV": {"value": 1.3e-13, "with_the_methods'_highest_and_lowest_ionisation_energies": [1.3e-13, 1.3e-13]}}, "on_G₀W₀'s_levels": {"G₀W₀_levels_[binding_eV,kinetic_eV,electrons,make-up]": [[9.0, 34.2, 2, "87% C 2p"], [11.0, 41.0, 2, "58% C 2p, 28% Zn 4s"], [11.3, 36.7, 4, "73% C 2p, 22% H 1s"], [11.9, 36.2, 2, "70% C 2p, 27% H 1s"], [12.7, 34.8, 2, "56% C 2p, 41% H 1s"], [13.0, 29.4, 2, "56% C 2p, 42% H 1s"], [13.4, 37.6, 4, "56% C 2p, 38% H 1s"], [13.7, 29.9, 2, "61% C 2p, 34% H 1s"], [14.0, 28.7, 2, "61% C 2p, 35% H 1s"], [15.1, 36.5, 4, "64% C 2p, 27% H 1s"], [15.3, 46.9, 2, "61% C 2p, 27% H 1s"], [16.3, 258.3, 4, "84% Zn 3d"], [16.5, 286.6, 4, "94% Zn 3d"], [16.5, 303.4, 2, "99% Zn 3d"], [17.7, 46.2, 2, "39% C 2p, 28% H 1s"], [21.3, 34.8, 2, "51% C 2s, 34% H 1s"], [21.6, 40.1, 2, "50% C 2s, 34% H 1s"], [22.2, 35.3, 4, "47% C 2s, 33% H 1s"], [25.6, 35.1, 2, "66% C 2s"], [90.0, 150.6, 6, "100% Zn 3p", "DFT's"], [137.3, 78.8, 2, "99% Zn 3s", "DFT's"], [279.1, 435.5, 12, "99% C 1s", "DFT's"]], "BEB_cross_section_Å²": {"10 eV": 0.165, "12 eV": 0.717, "15 eV": 2.87, "20 eV": 7.53, "30 eV": 14.3, "50 eV": 19.8, "70 eV": 21.0, "100 eV": 20.6, "200 eV": 16.7, "500 eV": 10.1, "1000 eV": 6.28}, "its_peak": {"eV": 76, "Å²": 21.1}, "BEB_rate_coefficient_for_Maxwellian_electrons_m³_per_s": {"kT = 2 eV": 4.8e-16, "kT = 3 eV": 4e-15, "kT = 5 eV": 2.7e-14, "kT = 10 eV": 1.4e-13}, "agreement": "Its first level, at 8.99 eV, is 1% above ωB97M-V's vertical ionisation energy. Its peak is 10% above that on Hartree–Fock's levels, and its rate at kT = 3 eV is 17% above theirs."}, "in_ωB97M-V": {"dipole_moment_D": 0.28, "mean_polarisability_Å³": 15.2}, "atoms_in_ωB97X-D3(BJ)_Å": "Zn 0.000 0.000 0.000; C -1.632 -1.016 -0.297; H -2.503 -0.350 -0.419; H -1.849 -1.690 0.550; H -1.561 -1.638 -1.205; C 2.824 3.255 0.138; C 1.500 2.515 -0.116; C 0.388 3.182 0.708; C 1.150 2.615 -1.609; C 1.635 1.031 0.291; H 2.753 4.319 -0.145; H 3.102 3.205 1.204; H 3.643 2.803 -0.444; H 0.292 4.253 0.463; H 0.594 3.099 1.788; H -0.592 2.710 0.516; H 1.082 3.666 -1.937; H 1.914 2.116 -2.227; H 0.178 2.138 -1.826; H 1.927 0.967 1.356; H 2.466 0.569 -0.274", "run_times": ["ωB97X-D3(BJ) relaxations of a neutral species, with its vibrations, and its single points in four functionals and with spin–orbit coupling, and its ions at that structure, its Hartree–Fock orbitals and its dipole in small fields, in PySCF (21 atoms): 675 s on 8 vCPUs (AMD EPYC).", "ωB97X-D3(BJ) single points of a neutral and its cation, with the neutral's Hartree–Fock orbitals and G0W0 levels, in PySCF (21 atoms): 120 s on 8 vCPUs (Intel Xeon)."]}